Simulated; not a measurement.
{"formula": "La3AlTiSe7", "space_group": "P6_3", "property": "electric field gradients and quadrupole couplings", "method": {"name": "r²SCAN+rVV10", "program": "dft", "known_error": "In our tests on 74 crystals, none a known magnet or with a U, 83 quadrupole couplings lay typically 10% from the measured ones, but small ones can be far off, and in four salts with nearly degenerate d orbitals Fe's Mössbauer splittings were mostly 1.6 to 3 times too large."}, "notes": ["The gradients are for atoms at rest. Vzz is the tensor's principal value of largest size. A coupling is the size of eQVzz/h, for the isotope's tabulated quadrupole moment Q (Stone, IAEA, INDC(NDS)-0833, 2021). A site's number counts its element's sites in the structure's order.", "The remaining notes are on the crystal's structure and ground state.", "r²SCAN+rVV10 can choose the wrong magnetic order, or give one to a crystal that really has none."], "caution": "The crystal's structure or ground state is in some doubt; see the notes after the results.", "structure": {"cell": {"a": 10.405, "c": 6.571}, "sites": [["La", "6c", 0.1603, 0.3776, 0], ["Al", "2b", "1/3", "2/3", 0.419], ["Ti", "2a", 0, 0, 0.3238], ["Se", "2b", "1/3", "2/3", 0.7788], ["Se", "6c", 0.0897, 0.5639, 0.2805], ["Se", "6c", 0.1016, 0.2351, 0.5757]], "relaxed_in": "r²SCAN+rVV10", "starting_structure": "a guess, made by putting other elements into another crystal's structure, and relaxing or resizing it with learned potentials"}, "values": {"sites": {"La": {"Vzz_1e21_V_per_m2": -9.8, "asymmetry": 0.28, "isotope": "139La", "quadrupole_coupling_size_MHz": 48.8, "highest_NQR_line_MHz": 10.4}, "Al": {"Vzz_1e21_V_per_m2": 0.21, "asymmetry": 0.27, "Vzz_axis": "along c (towards a neighbouring Se)", "isotope": "27Al", "quadrupole_coupling_size_MHz": 0.754, "highest_NQR_line_MHz": 0.223}, "Ti": {"Vzz_1e21_V_per_m2": -2.79, "asymmetry": 0.26, "isotope": "49Ti", "quadrupole_coupling_size_MHz": 16.7, "highest_NQR_line_MHz": 3.55}, "Se1": {"Vzz_1e21_V_per_m2": 11.3, "asymmetry": 0.01}, "Se2": {"Vzz_1e21_V_per_m2": 9.23, "asymmetry": 0.18}, "Se3": {"Vzz_1e21_V_per_m2": -6.5, "asymmetry": 0.51}}}, "ground_state": {"method": "r²SCAN+rVV10", "program": "dft", "energy_above_hull_meV_per_atom": 0, "magnetic_order": "ferromagnetic", "kind_of_order_is_decided_in_this_method": false}, "notes_on_the_results": {"notes": ["By Löwdin's projections, Al's p orbital along the axis of Vzz holds 0.58 electrons, and the two across it 0.57 each on average. These counts move charge from anions to cations, so they compare only between sites with like neighbours, and to about 0.03 electron. In our tests an imbalance of under 0.2 electron followed the gradient poorly.", "The gradients are those of the magnetic state, whose order, uneven filling of the orbitals or slight distortion can give a site a gradient or an asymmetry that the structure's symmetry forbids. Where it makes a site's atoms differ, the largest is given. Vzz runs from −9.80 to −8.80 at La and from −6.50 to +4.33 at Se3. An NQR line leaves out the hyperfine field of that order, which would split it.", "The remaining notes are on the crystal's structure and ground state.", "The crystal's relaxation began in space group P3 with 24 atoms in the primitive cell, and ended within 0.03 Å of the higher symmetry of space group P6_3.", "The magnetic order is undecided, since the lowest states are too close to rank with confidence.", "A distortion to a lower symmetry strains the crystal by up to 0.5% and shifts atoms by up to 0.05 Å, which is averaged out in the structure that is given.", "Calculated moments can open a gap as narrow as this crystal's in one that is really a metal, as r²SCAN's do in TaSe₂, though a real gap may also be wider."]}, "run_times": {"this_property": ["r²SCAN+rVV10 single point with electric field gradients (24 atoms, 72 k-points, spin-polarised): 2.4 min on 16 vCPUs (AMD EPYC).", "r²SCAN+rVV10 single point (24 atoms, 72 k-points, spin-polarised): 3.3 min on 16 vCPUs (AMD EPYC).", "Together these used 92 vCPU-minutes."]}}